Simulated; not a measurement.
{"formula": "K2NpHfS4", "space_group": "P2/m", "property": "altermagnetism and spin splitting", "method": {"name": "r²SCAN", "program": "dft", "known_error": "Its classing of a given order agreed with a second analysis for all 137 antiferromagnets in our tests, so it is as sure as the calculated order and structure."}, "notes": ["These values belong to the calculated collinear order, which may well not be the real one, and another order would have others.", "The values leave out spin–orbit coupling.", "The remaining notes are on the crystal's structure and ground state.", "A partly filled 5f shell has several states in r²SCAN, and a calculation can end in one that is up to 0.1 eV per atom above the lowest, with another gap and another ranking of the magnetic orders. In our tests, r²SCAN's volumes for metals with moments on uranium, plutonium or americium ran from 6% too small to 15% too large.", "The moments on neptunium are the spins alone, without the orbital moment, which opposes the spin and is usually as large or larger. The real moments on neptunium, and their order, may be quite different, and in many such metals they vanish.", "DFT can miss strong correlation in the 5f bands of neptunium, so the real states at the Fermi level may be quite different.", "r²SCAN can give a metal moments that are too large, or that the real one lacks, and can choose the wrong order."], "values": {"is_altermagnet": false, "largest_spin_moment_within_a_sphere_μB": 3.62}, "structure": {"cell": {"a": 6.843, "b": 3.914, "c": 7.675, "beta": 106.75}, "sites": [["K", "1a", 0, 0, 0], ["K", "1e", 0.5, 0.5, 0], ["Np", "1f", 0, 0.5, 0.5], ["Hf", "1g", 0.5, 0, 0.5], ["S", "2m", 0.2589, 0, 0.707], ["S", "2n", 0.2859, 0.5, 0.3028]], "relaxed_in": "r²SCAN", "starting_structure": "a calculated one from the Alexandria database"}, "ground_state": {"method": "r²SCAN", "program": "dft", "energy_above_hull_meV_per_atom": 51, "magnetic_order": "antiferromagnetic"}, "notes_on_the_results": {"notes": ["In the calculated order, spins are opposed in all of the Np–Np pairs at 3.91 Å. The real crystal's pattern can be another.", "It isn't an altermagnet, since a translation takes one spin's atoms to the other's, which makes the two spins' bands the same at every k-point. None of the orders that were searched is one."]}}